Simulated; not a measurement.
{"formula": "Ni3S4", "space_group": "C2/m", "property": "electric field gradients and quadrupole couplings", "method": {"name": "r²SCAN", "program": "our DFT code", "known_error": "In our tests on 74 crystals, none a known magnet or with a U, 83 quadrupole couplings lay typically 10% from the measured ones, but small ones can be far off, and in four salts with nearly degenerate d orbitals Fe's Mössbauer splittings were mostly 1.6 to 3 times too large."}, "notes": ["The gradients are for atoms at rest. Vzz is the tensor's principal value of largest size. A coupling is the size of eQVzz/h, for the isotope's tabulated quadrupole moment Q (Stone, IAEA, INDC(NDS)-0833, 2021). A site's number counts its element's sites in the structure's order.", "The gradients are those of the magnetic state, whose order, uneven filling of the orbitals or slight distortion can give a site a gradient or an asymmetry that the structure's symmetry forbids. Where it makes a site's atoms differ, the largest is given. An NQR line leaves out the hyperfine field of that order, which would split it.", "The remaining notes are on the crystal's structure and ground state.", "Without a U, r²SCAN can turn an insulating sulfide or selenide with moments into a metal, as r²SCAN did GaV₄S₈ in our tests, though most such metals had no gap in HSE06 either.", "r²SCAN can give a metal moments that are too large, or that the real one lacks, and can choose the wrong order."], "caution": "Some of these results are doubtful; see the notes after them.", "structure": {"cell": {"a": 11.733, "b": 3.421, "c": 5.842, "beta": 118.38}, "sites": [["Ni", "2a", 0, 0, 0], ["Ni", "4i", 0.2628, 0, 0.2765], ["S", "4i", 0.1245, 0, 0.4538], ["S", "4i", 0.3642, 0, 0.0216]], "relaxed_in": "r²SCAN", "starting_structure": "a calculated one from the Alexandria database"}, "values": {"sites": {"Ni1": {"Vzz_1e21_V_per_m2": -1.25, "asymmetry": 0.27, "isotope": "61Ni", "quadrupole_coupling_size_MHz": 4.91, "highest_NQR_line_MHz": 2.49}, "Ni2": {"Vzz_1e21_V_per_m2": 0.78, "asymmetry": 0.14, "isotope": "61Ni", "quadrupole_coupling_size_MHz": 3.04, "highest_NQR_line_MHz": 1.53}, "S1": {"Vzz_1e21_V_per_m2": 1.62, "asymmetry": 0.67, "Vzz_axis": "at 49° to its shortest bond (to Ni)", "isotope": "33S", "quadrupole_coupling_size_MHz": 2.72, "highest_NQR_line_MHz": 1.46}, "S2": {"Vzz_1e21_V_per_m2": -2.71, "asymmetry": 0.91, "Vzz_axis": "at 78° to its shortest bond (to Ni)", "isotope": "33S", "quadrupole_coupling_size_MHz": 4.56, "highest_NQR_line_MHz": 2.57}}}, "ground_state": {"method": "r²SCAN", "program": "our DFT code", "energy_above_hull_meV_per_atom": 82, "magnetic_order": "ferrimagnetic"}, "notes_on_the_results": {"notes": ["By Löwdin's projections, S1's p orbital along the axis of Vzz holds 1.51 electrons, and the two across it 1.53 each on average; S2's p orbital along the axis of Vzz holds 1.58 electrons, and the two across it 1.54 each on average. These counts move charge from anions to cations, so they compare only between sites with like neighbours, and to about 0.03 electron. In our tests an imbalance of under 0.2 electron followed the gradient poorly.", "The gradient at Ni1 and Ni2 is less sure than the known error says. In our repeats of gradients over 0.3 × 10²¹ V/m² that passed our other checks, our DFT code's and VASP's sizes differed by over a quarter at 17 of 48 sites of Ni and 12 of 44 of Ir, against 4% of all others.", "At Ni1 and Ni2, a coarser mesh of k-points may change the gradient by up to a quarter, or by 0.04 × 10²¹ V/m² where it is small.", "Where the asymmetry is near 1, Vzz's sign and axis say little.", "The remaining notes are on the crystal's structure and ground state.", "The crystal lies 82 meV per atom above another structure of this formula, a measured one (COD 9009863) in space group Fd-3m."]}, "run_times": {"this_property": ["Our DFT code, r²SCAN single point with electric field gradients, 2 runs (7 atoms, spin-polarised): 52 s (1,980 k-points) and 3.0 min (3,888 k-points) on 16 vCPUs.", "Our DFT code, r²SCAN single point (7 atoms, 960 k-points, spin-polarised): 41 s on 16 vCPUs (Intel Xeon).", "Together these used 72 vCPU-minutes."]}}